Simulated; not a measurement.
{"formula": "CaRhBi2", "space_group": "Cmcm", "property": "optical response and colour of a metal", "method": {"name": "r²SCAN+rVV10", "program": "dft", "known_error": "In our tests on 21 metals, its reflectance near 633 nm missed the measured one by 4 percentage points in the median, but by 19 to 28 in copper, TiN and AuAl₂, and in an earlier test by 38 in VN."}, "notes": ["The spectrum is that of independent particles, without local fields or spin–orbit coupling. The free electrons' damping isn't calculated, but taken as 0.1 eV. The transitions between bands are smeared by 0.1 eV, and their lifetimes, which would smooth peaks and dips, are left out.", "A reflectance is a flat surface's at normal incidence, and the colour is that of its mirror reflection in daylight. They and ε are means over polarisations. The film is free-standing and has that mean ε, and the sunlight is AM1.5G. The sphere is far smaller than the wavelength, and a value for a range is a mean over photon energy. The dip is the lowest clear local minimum from 390 to 750 nm, and its place is only rough.", "The lowest plasmon is taken as the first energy at which ε₁ rises through zero with an ε₂ under 2, or under 5 if that zero is sharp. The strongest peak of energy loss can lie far higher. Over 8 eV ε₁ often grazes zero, so the plasmon can be many eV wide, and another zero could have counted. Its energy hasn't been tested against measurement."], "caution": "The crystal's structure or ground state is in some doubt; see the notes after the results.", "structure": {"cell": {"a": 4.296, "b": 11.51, "c": 7.98}, "sites": [["Ca", "4c", 0, 0.0717, 0.25], ["Rh", "4c", 0, 0.7992, 0.25], ["Bi", "8f", 0, 0.3577, 0.0406]], "relaxed_in": "r²SCAN+rVV10", "starting_structure": "a calculated one from the Alexandria database"}, "values": {"unscreened_plasma_energy_of_free_electrons_eV": 3.5, "least_unscreened_plasma_energy_over_polarisations_eV": 2.64, "polarisation_of_plasmon_and_onset": "along c", "lowest_plasmon_eV": 14.67, "interband_onset_eV": null, "reflectance_percent": {"450 nm": 44, "550 nm": 47, "633 nm": 48, "650 nm": 48}, "permittivity_at_633_nm": {"ε1": 3.3, "ε2": 16}, "dip_in_reflectance": {"wavelength_nm": 460, "reflectance_percent": 44}, "interband_ε2": {"0.5 eV": 55, "0.75 eV": 45, "1 eV": 24, "1.25 eV": 20, "1.5 eV": 18, "2 eV": 16, "3 eV": 15, "5 eV": 8.9}, "colour_CIELAB": {"L*": 74, "a*": 0, "b*": 3, "C*": 3}, "sunlight_absorbed_by_an_opaque_piece_percent": 47, "daylight_through_a_10_nm_film_percent": 28, "width_of_hyperbolic_range_eV": 0.0, "absorption_of_a_small_sphere_in_water_um2_per_um3": {"400 to 700 nm": 15, "700 to 1350 nm": 6.7}, "mean_interband_ε2_from_800_to_2500_nm": 31}, "ground_state": {"method": "r²SCAN+rVV10", "program": "dft", "energy_above_hull_meV_per_atom": 55, "magnetic_order": "none"}, "notes_on_the_results": {"notes": ["The free electrons' plasma energy is 3.50 eV (2.6 along a, 2.6 along b and 4.8 along c). The plasmon is given for light polarised along c, where the crystal conducts best. That polarisation's ε₁ first rises through zero at 1.50 eV, but with an ε₂ of 13 that is too damped to count as a plasmon. The lowest zero that is sharp, or has little loss, is the plasmon at 14.67 eV.", "For light polarised along c, the ε₂ of the transitions between bands is already over 1 at 0.3 eV, the lowest energy that is looked at, so no onset is given. A clear window, in which it stays under 1 just above the plasmon, is looked for only where the plasmon lies under 5 eV.", "At 633 nm, by axis, ε is 7.0 + 21i along a, −1.6 + 15i along b and 4.5 + 12i along c. Depending on the polarisation, it reflects 51% along a, 51% along b and 41% along c, a contrast of 10 points.", "The absorption of a small sphere of it in water has no strong, clear peak between 0.5 and 5 eV, but rises to 60 μm² per μm³ by 5 eV. The sphere's plasmon needs ε₁ near −3.5 and a small ε₂.", "From 0.92 eV to 2.15 eV, ε₁ is negative for one polarisation and positive for another, and that is the widest of several such stretches. But to count as hyperbolic it has to be larger in size than ε₂ in both, and no such range is 0.05 eV wide. Within that stretch it comes nearest at 1.30 eV, where ε is 7.3 + 21i along a, −2.7 + 23i along b and −5.2 + 14i along c.", "The remaining notes are on the crystal's structure and ground state.", "Another structure of this formula, one from Alexandria in space group P4/nmm, lies 22 meV per atom below the crystal."]}, "run_times": {"this_property": ["r²SCAN+rVV10 single point with independent-particle optics (8 atoms, 288 k-points, 144-point k-mesh for the optics, 134 bands, k·p interpolation between the k-points): 2.7 min on 4 vCPUs (Intel Xeon)."]}}